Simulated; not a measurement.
{"formula": "RaIrF6", "space_group": "R-3", "property": "band gap", "method": {"name": "HSE06, without phonons or spin–orbit coupling", "program": "The DFT code (and the DFT code for the ground state's spin–orbit coupling)", "known_error": "In our one test on a magnet of a 4d or 5d metal HSE06's gap was about 2 eV wider than the measured one, and in 44 magnetic insulators of 3d metals it missed by 0.7 eV on average."}, "notes": ["The least direct gap is taken within one spin.", "Spin–orbit coupling, which is left out, may change this gap.", "An atomic sphere holds only a third to three quarters of a 4d or 5d ion's spin.", "Coordinates of k are in the reciprocal axes of the conventional cell.", "The remaining notes are on the crystal's structure and ground state.", "Nearly all the compounds of Ra from which the hull is built are copies of like elements' compounds, so a missing competing phase is likelier than usual.", "The magnetic orders were compared without spin–orbit coupling, which is strong on Ir, and can change which is lowest.", "r²SCAN can choose the wrong magnetic order, or give one to a crystal that really has none."], "caution": "The crystal's structure or ground state is in some doubt; see the notes after the results.", "values": {"band_gap_eV": 2.16, "gap_type": "indirect", "valence_top_at": "zone-boundary point k = (0.5, 0, 0.5)", "conduction_bottom_at": "zone-boundary point k = (0.5, 0.5, 0)", "least_direct_gap_eV": 2.23, "least_direct_gap_at": "zone-boundary point k = (0.5, 0.5, 0)", "band_gap_with_spin_orbit_eV": null, "sizes_of_the_largest_moments_within_atomic_spheres_μB": {"Ir": 0.54}}, "structure": {"cell": {"a": 7.518, "c": 7.41}, "sites": [["Ra", "3a", 0, 0, 0], ["Ir", "3b", 0, 0, 0.5], ["F", "18f", 0.0665, 0.2293, 0.6613]], "relaxed_in": "r²SCAN", "starting_structure": "a calculated one, made by putting other elements into a structure from the Materials Project or the Crystallography Open Database, with its cell estimated from like compounds, by learned potentials and a fit to DFT's volumes"}, "ground_state": {"method": "r²SCAN", "program": "The DFT code, and the DFT code for spin–orbit coupling, in r²SCAN's locally collinear form", "energy_above_hull_meV_per_atom": 0, "band_gap_eV": 0.58, "band_gap_with_spin_orbit_eV": 0.8, "magnetic_order": "ferromagnetic", "kind_of_order_is_decided_in_this_method": false}, "notes_on_the_results": {"notes": ["Both edges belong to the minority spin.", "HSE06 with spin–orbit coupling isn't set up here for magnets. The change that the coupling makes in r²SCAN would leave a gap of 2.37 eV, but what it does to this partly filled shell there needn't hold in HSE06.", "The remaining notes are on the crystal's structure and ground state.", "The magnetic order is undecided, since the lowest states are too close to rank with confidence.", "A distortion to a lower symmetry strains the crystal by up to 2.2% and shifts atoms by up to 0.02 Å, which is averaged out in the structure that is given.", "Spin–orbit coupling takes the ground state's largest spin moment from 0.52 to 0.03 μB.", "The two runs' gaps are 0.82 eV with the coupling and 0.61 eV without it, and the gap that is given adds that change to the ground state's own. The spins' common axis was held where it started, and another may be lower in energy.", "With spin–orbit coupling, Ir's spin density can point many ways within each atom, and r²SCAN has no unique form for that. The run with it takes the locally collinear form, which follows the spin's direction at each point. The gap and Ir's spin can depend strongly on that choice, and on the code. The projected form, which is the DFT code's default and takes only the spin along one axis, tends to give narrower gaps, and the multicollinear form wider ones. None is known to be the most accurate."]}, "run_times": {"this_property": ["HSE06 single point with band energies (8 atoms, 60 k-points, bands at 10 k-points, spin-polarised): 27 s on 16 vCPUs (AMD EPYC)."]}}